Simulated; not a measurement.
{"formula": "RbLi2AcSb2", "space_group": "P-3m1", "property": "relaxed structure and formation energy", "method": {"name": "r²SCAN+rVV10", "program": "dft", "known_error": "On compounds with a large volume per atom in our tests, it missed measured formation enthalpies by 0.06 eV per atom and volumes by 1.7% on average."}, "notes": ["A learned potential took the relaxation's first steps, and DFT finished it. No distortion of lower symmetry was looked for, except any that an order of spins or orbitals brings, so the crystal may be unstable against one.", "The values with spin–orbit coupling rest on a further run, with no atom moved. All the others leave it out.", "The hull is built from a list of measured and predicted phases of these elements, in the same method. Most of those were relaxed by a learned potential and then loosely by DFT, which in a few left the potential's cell as it was.", "The formation energy is relative to bcc Rb, bcc Li, fcc Ac and rhombohedral Sb.", "Our list of phases has no other structure of this formula, so none was compared.", "Actinium has no stable isotope, so this crystal is radioactive.", "Without spin–orbit coupling, a narrow gap in r²SCAN+rVV10 of a compound of Sb, Te, Hg or Tl can be too wide as well as too narrow.", "With spin–orbit coupling a gap in r²SCAN+rVV10 is usually too narrow, so it needn't be nearer the real one than the gap without."], "structure": {"cell": {"a": 4.822, "c": 9.429}, "sites": [["Rb", "1a", 0, 0, 0], ["Li", "2d", "1/3", "2/3", 0.2566], ["Ac", "1b", 0, 0, 0.5], ["Sb", "2d", "1/3", "2/3", 0.7131]], "relaxed_in": "r²SCAN+rVV10", "before_relaxation": {"source": "a calculated one from the Alexandria database", "space_group": "P-3m1", "cell": {"a": 4.856, "c": 9.567}, "sites": [["Rb", "1a", 0, 0, 0], ["Li", "2d", "1/3", "2/3", 0.2658], ["Ac", "1b", 0, 0, 0.5], ["Sb", "2d", "1/3", "2/3", 0.7091]]}}, "values": {"formation_energy_eV_per_atom": -0.969, "energy_above_hull_meV_per_atom": 0, "cohesive_energy_eV_per_atom": 3.22, "band_gap_eV": 1.12, "gap_is_direct": false, "least_direct_gap_eV": 1.49, "density_g_per_cm3": 4.98, "volume_Å3_per_atom": 31.64, "magnetic_order": "none", "formation_energy_with_spin_orbit_eV_per_atom": -0.97, "band_gap_with_spin_orbit_eV": 0.93, "least_direct_gap_with_spin_orbit_eV": 1.29, "dimensions_of_bonding": 3, "is_polar": false, "nearest_neighbours_Å": {"Li–Sb": 2.8, "Ac–Sb": 3.43, "Rb–Li": 3.69}, "neighbours": {"Rb": "6 Li at 3.69 Å and 6 Sb at 3.88 Å", "Li": "3 Sb at 2.80 Å, 3 Ac at 3.61 Å and 3 Rb at 3.69 Å", "Ac": "6 Sb at 3.43 Å and 6 Li at 3.61 Å", "Sb": "3 Li at 2.80 Å, 3 Ac at 3.43 Å and 3 Rb at 3.88 Å"}, "lowest_mixture_of_other_formulas": [{"formula": "Li3AcSb2", "space_group": "P-3m1", "share_of_atoms": 0.667, "formation_energy_eV_per_atom": -1.015, "structure_is_by_analogy": true}, {"formula": "Rb3Sb", "space_group": "Fm-3m", "share_of_atoms": 0.222, "formation_energy_eV_per_atom": -0.517, "structure_is_from": "the Materials Project"}, {"formula": "AcSb", "space_group": "Fm-3m", "share_of_atoms": 0.111, "formation_energy_eV_per_atom": -1.499, "structure_is_by_analogy": true}], "energy_above_that_mixture_meV_per_atom": -11}, "notes_on_the_results": {"notes": ["The relaxed crystal is itself among the listed phases, one from Alexandria.", "No moments survive from a start with parallel spins.", "The band gap is indirect, from Γ to M. The least direct gap lies at Γ."]}, "run_times": {"relaxation_and_ground_state": ["The learned potential PET-MAD, first guess at the structure, which DFT may not use (6 atoms): 13 s on 4 vCPUs (AMD EPYC).", "r²SCAN+rVV10 single point, 3 runs (6 atoms): from 16 s (36 k-points) to 41 s (75 k-points, spin-polarised) on 4 vCPUs (Intel Xeon), summing to 80 s.", "r²SCAN+rVV10 relaxation (6 atoms, 75 k-points, 6 steps): 62 s on 4 vCPUs (Intel Xeon).", "r²SCAN+rVV10 single point with band energies, 3 runs (6 atoms, 75 k-points): from 15 s (bands at 12 k-points) to 22 s (bands at 69 k-points) on 4 vCPUs (Intel Xeon), summing to 54 s.", "r²SCAN+rVV10+SOC single point with band energies (6 atoms, 36 k-points, bands at 10 k-points): 61 s on 4 vCPUs (Intel Xeon).", "r²SCAN+rVV10+SOC single point with band energies (6 atoms, 36 k-points, with a search for the band edges over many further k-points): 78 s on 16 vCPUs (Intel Xeon).", "Together these used 39 vCPU-minutes."]}}